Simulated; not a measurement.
{"title": "Dissociative adsorption, on W(110), with half a layer of O in threefold hollows (2×1): H₂O dissociates at a bond to H", "sort": "dissociative adsorption", "process": "Steps of this sort occur in chemical vapour and atomic layer deposition. These molecules and this surface are one of many combinations that were calculated for comparison, and need not be a working process.", "equation": "H₂O → OH* + H*", "notation": "A star marks what is bound to the surface.", "surface": "W(110), with half a layer of O in threefold hollows (2×1)", "molecules": ["H₂O, water"], "series": [{"series": "on several surfaces: H₂O dissociates at a bond to H", "what_changes": "the surface", "here": "W(110), with half a layer of O in threefold hollows (2×1)"}, {"series": "on W(110), with half a layer of O in threefold hollows (2×1): HY dissociates at a bond to H", "what_changes": "the molecule HY", "here": "H₂O"}], "method": {"slab": "The slab was cut from the bulk crystal, with 4 atomic layers. The lowest 2 are held at the bulk's places. The cell has r²SCAN+rVV10's own lattice constants. For this record DFT relaxed all but the 32 held atoms of the slab's 72 (W₆₄O₈), in a periodic cell of 10.95 by 10.95 Å at 109° (1.13 nm²) that is 22.5 Å high.", "dft": "Plane-wave PAW DFT in our DFT code, with a cutoff of 540 eV (around which the plane waves fade out), a 3×3 mesh of k-points centred on Γ, Gaussian smearing of 0.2 eV and a dipole correction. Each gas is one molecule in a box, at the same cutoff. Structures were converged on r²SCAN+rVV10's own forces, to 0.03 eV/Å unless a doubt says otherwise, by our optimiser, in which a learned potential only chooses the next point. Each energy is then a single point with a search for lower electronic states, magnetic ones included. The values in rev-vdW-DF2 and RPBE are such single points on r²SCAN+rVV10's structures, and not those methods' own minima or saddles. RPBE has no dispersion term, so can put a state that dispersion binds, as it does a large adsorbed molecule, far too high.", "search": "Paths were searched with the potential PET-MAD (PET-MAD-S 1.6, learned from r²SCAN without spin), with D3(BJ) added. From 8 choices of reacting atoms it relaxed 198 poses with the bonds half made, tried to climb from 32 of them to saddles, and drove the bonds from 20 other starts, and found 47 paths, repeats included. The choices were of these sorts: with the molecule's H brought to an O atom bonded to three W, and its O to a W atom bonded to one O and ten W; with the molecule's H brought to an O atom bonded to three W, and its O to a W atom bonded to two O and ten W; over one W atom; with the molecule's H brought to a W atom bonded to one O and ten W, and its O to a W atom bonded to one O and ten W; with the molecule's H brought to a W atom bonded to two O and ten W, and its O to a W atom bonded to one O and ten W; with the molecule's H brought to a W atom bonded to one O and ten W, and its O to a W atom bonded to two O and ten W. A second learned potential made 164 further searches for saddles and relaxed 200 poses of the adsorbed gas. 9 of the lowest paths were then tried in DFT. The record gives one that runs downhill from the gas if there is one, and otherwise the lowest, preferring those without side reactions. Each saddle has a negative curvature in DFT, and was followed down on both sides. A lower path, or another reaction altogether, may exist. Any barrier between the gas and the path's start wasn't searched for in DFT.", "zero_point_terms": "They are harmonic, from the vibrations of 7 atoms at and around the reacting bonds, with all the others held. Each is for r²SCAN+rVV10's own states, and needn't suit a method whose value is between others.", "warnings": "The optimiser's points go through the program's interface for dynamics, which can warn of a trajectory's energy whenever the search jumps to an unrelated structure. A real change of electronic state at a given structure shows against its single point, and is then listed as a doubt."}, "known_errors": ["This sort of step missed our check against measurements. Against 10 barriers from the gas to the dissociation of H₂, CH₄ and NH₃ on elemental metals, derived from experiments, r²SCAN+rVV10 was off by 0.34 eV on average (55% of their mean size), and too low in 9. Of 24 differences over 0.3 eV between those cases, r²SCAN+rVV10 had the right sign in 24, and was off by 0.26 eV (35%) on average. Most of the references are for a rigid face, where ours relaxes. That of H₂ on Ru is on the way in from the gas, where ours is a later saddle. No precursor was checked.", "In 97 random steps of this kind, searched with one potential, a second search with twice the tries found a path more than 0.1 eV lower, or one with no barrier, in 16, where barriers averaged 0.9 eV. Three slower ones hadn't ended, and neither search can find a mechanism that wasn't among its routes.", "On our structures, mostly of non-metals, VASP's single points repeated 133 of r²SCAN+rVV10's barriers to 0.008 eV on average (1% of their mean size), and 159 reaction energies to 0.012 eV (1%). A finer k-mesh moved such values by under 0.01 eV on average (under 1%), and by 0.17 eV at most.", "Energies are electronic ones, extrapolated to no smearing, with no zero-point, thermal or entropy terms and no spin–orbit coupling. They hold for this slab and coverage, and the slab's size wasn't varied for this case."], "reacting_bonds": {"site_and_mechanism": "with the molecule's H brought to an O atom bonded to three W, and its O to a W atom bonded to one O and ten W", "bonds_to_break": ["H74–O73"], "pairs_that_the_search_drew_together": ["H74–O72", "O73–W60"]}, "outcome": "One saddle was found on the path.", "values": [{"quantity": "barrier", "definition": "The energy of the saddle less that of the path's start.", "eV": {"r²SCAN+rVV10": 0.42, "rev-vdW-DF2": 0.38, "RPBE": 0.4}, "agreement": "The slab's 2 methods with dispersion span 0.04 eV, or 10% of r²SCAN+rVV10's value.", "zero_point_term_to_add_eV": {"r²SCAN+rVV10": -0.12}}, {"quantity": "saddle's energy from the gas", "definition": "The energy of the saddle less that of the reactants apart. It's negative where the saddle lies below the gas's level.", "eV": {"r²SCAN+rVV10": -0.32, "rev-vdW-DF2": -0.24, "RPBE": 0.27}, "agreement": "The slab's 2 methods with dispersion agree on the sign, and span 0.08 eV, or 25% of r²SCAN+rVV10's value. RPBE, without dispersion, has the opposite sign to r²SCAN+rVV10.", "zero_point_term_to_add_eV": {"r²SCAN+rVV10": -0.03}}, {"quantity": "reverse barrier", "definition": "The energy of the saddle less that of the path's end.", "eV": {"r²SCAN+rVV10": 0.16, "rev-vdW-DF2": 0.16, "RPBE": 0.2}, "agreement": "The slab's 2 methods with dispersion span 0.00 eV, or 0% of r²SCAN+rVV10's value.", "zero_point_term_to_add_eV": {"r²SCAN+rVV10": -0.1}}, {"quantity": "adsorption energy", "definition": "The energy of the path's start less that of the reactants apart. It's negative where the gas binds, before it reacts. Only places near the reacting sites were searched.", "eV": {"r²SCAN+rVV10": -0.74, "rev-vdW-DF2": -0.62, "RPBE": -0.13}, "agreement": "The slab's 2 methods with dispersion agree on the sign, and span 0.12 eV, or 16% of r²SCAN+rVV10's value. RPBE, without dispersion, has the same sign as r²SCAN+rVV10.", "zero_point_term_to_add_eV": {"r²SCAN+rVV10": 0.09}}, {"quantity": "reaction energy", "definition": "The energy of the path's end less that of the reactants apart. It's negative where the step releases energy. The product is the minimum in which this path ends, and may not be the lowest.", "eV": {"r²SCAN+rVV10": -0.48, "rev-vdW-DF2": -0.41, "RPBE": 0.07}, "agreement": "The slab's 2 methods with dispersion agree on the sign, and span 0.07 eV, or 15% of r²SCAN+rVV10's value. RPBE, without dispersion, has the opposite sign to r²SCAN+rVV10.", "zero_point_term_to_add_eV": {"r²SCAN+rVV10": 0.08}}, {"quantity": "reaction energy to the lowest product found", "definition": "The same equation's energy, to the lowest product of a separate search over sites and conformers, which a learned potential proposed and DFT relaxed. No path to that product was calculated. This case's series take this value. Its route or site, before it relaxed: with the molecule's H brought to a W atom bonded to two O and ten W, and its O to a W atom bonded to one O and ten W. In it O73 is bonded to H75, W60, W57 and W56; H74 is bonded to W57 and W58.", "eV": {"r²SCAN+rVV10": -1.85, "rev-vdW-DF2": -1.58, "RPBE": -0.88}, "agreement": "The slab's 2 methods with dispersion agree on the sign, and span 0.27 eV, or 15% of r²SCAN+rVV10's value. RPBE, without dispersion, has the same sign as r²SCAN+rVV10."}], "rate_constants": {"about": "log₁₀ of rates in s⁻¹ over one saddle at one site, by harmonic transition-state theory. Each takes its method's energies, and r²SCAN+rVV10's quantum vibrations of the atoms that the zero-point terms cover, with those under 50 cm⁻¹ raised to that. The spread is that of the methods with dispersion. It isn't the whole error, since tunnelling, other paths, anharmonic motion and the other atoms' entropy are left out. None is given where a barrier is too low for the theory, or from a molecule that the method binds by under 3kT. They haven't been checked against measurements, and aren't rates of growth or etching.", "tables": [{"of": "From the gas over the saddle. It's for a free site and an ideal gas at 1 Torr, and holds while adsorbed molecules mostly desorb again. None is given where they would mostly fill the site.", "rates": [{"celsius": 300, "log10_per_second": {"r²SCAN+rVV10": null, "rev-vdW-DF2": 4.9, "RPBE": 0.4}}, {"celsius": 400, "log10_per_second": {"r²SCAN+rVV10": null, "rev-vdW-DF2": 4.5, "RPBE": 0.7}}]}, {"of": "From the path's start over the saddle. The molecule can desorb instead, so this doesn't rank gases by how readily they react.", "rates": [{"celsius": 100, "log10_per_second": {"r²SCAN+rVV10": 8.4, "rev-vdW-DF2": 9.1, "RPBE": null}, "spread_in_decades": 0.7}, {"celsius": 200, "log10_per_second": {"r²SCAN+rVV10": 9.3, "rev-vdW-DF2": 9.8, "RPBE": null}, "spread_in_decades": 0.5}, {"celsius": 300, "log10_per_second": {"r²SCAN+rVV10": 9.8, "rev-vdW-DF2": 10.3, "RPBE": null}, "spread_in_decades": 0.5}, {"celsius": 400, "log10_per_second": {"r²SCAN+rVV10": 10.2, "rev-vdW-DF2": 10.6, "RPBE": null}, "spread_in_decades": 0.4}]}, {"of": "Backwards from the path's end over the saddle.", "rates": [{"celsius": 100, "log10_per_second": {"r²SCAN+rVV10": 11.8, "rev-vdW-DF2": 11.8, "RPBE": 11.3}, "spread_in_decades": 0.0}, {"celsius": 200, "log10_per_second": {"r²SCAN+rVV10": 12.0, "rev-vdW-DF2": 12.0, "RPBE": 11.6}, "spread_in_decades": 0.0}, {"celsius": 300, "log10_per_second": {"r²SCAN+rVV10": 12.1, "rev-vdW-DF2": 12.2, "RPBE": 11.8}, "spread_in_decades": 0.1}, {"celsius": 400, "log10_per_second": {"r²SCAN+rVV10": 12.2, "rev-vdW-DF2": 12.2, "RPBE": 12.0}, "spread_in_decades": 0.0}]}]}, "states": {"about": "All of these are r²SCAN+rVV10's, unless a key names another method. An atom's number is its place in the cell, and a bonded neighbour is any atom within about 1.3 times the sum of the covalent radii, which at a saddle can be a mere contact. Energies count from the surface before the step, with any arriving gas far away. An imaginary wavenumber is from DFT's curvature along a direction that the optimiser's model gave, so its size is a lower limit. Stiff vibrations are the harmonic ones above 1300 cm⁻¹, of the atoms around the reacting bonds alone. Where a molecule has no bound empty level, its LUMO is a state of its box. A d band's centre is taken from 10 eV below the Fermi level to 5 eV above. The dipole is the whole cell's, and is positive where its positive end is on top.", "in_order": [{"state": "the surface before the step", "is": "a minimum", "bonded_neighbours_Å": {"W60": "O72 2.04, 10 W at 2.63 to 3.20", "O72": "W60 2.04, W64 2.05, W61 2.07"}, "bader_charges_e": {"W60": 0.38, "O72": -1.14}, "work_function_eV": 5.13, "d_band_centres_from_the_fermi_level_eV": {"W60": -0.55}, "dipole_e_Å": 0.0}, {"state": "the arriving gas", "is": "a molecule of H₂O", "lengths_Å": {"H74–O73": 0.96}, "stiff_vibrations_per_cm": [1642, 3811, 3913], "bonded_neighbours_Å": {"O73": "H74 0.96, H75 0.96", "H74": "O73 0.96"}, "bader_charges_e": {"O73": -1.13, "H74": 0.57}, "homo_lumo_gap_eV": {"r²SCAN+rVV10": 7.22}}, {"state": "the path's start", "is": "a minimum", "energy_eV": -0.74, "lengths_Å": {"H74–O73": 0.97, "H74–O72": 1.99, "O73–W60": 2.3}, "stiff_vibrations_per_cm": [1562, 3614, 3774], "bonded_neighbours_Å": {"W60": "O72 2.14, O73 2.30, 10 W at 2.62 to 3.25", "O72": "W64 2.03, W61 2.03, W60 2.14", "O73": "H75 0.97, H74 0.97, W60 2.30", "H74": "O73 0.97"}, "bader_charges_e": {"W60": 0.53, "O72": -1.17, "O73": -1.19, "H74": 0.63, "sum over the atoms from the gas": 0.05}, "work_function_eV": 4.52, "dipole_e_Å": 0.37}, {"state": "the saddle", "is": "a saddle", "energy_eV": -0.32, "lengths_Å": {"H74–O73": 1.19, "H74–O72": 1.21, "O73–W60": 2.1}, "imaginary_wavenumber_per_cm": 819, "stiff_vibrations_per_cm": [1330, 1574, 3794], "bonded_neighbours_Å": {"W60": "O73 2.10, 10 W at 2.55 to 3.30", "O72": "H74 1.21, W64 2.02, W61 2.02", "O73": "H75 0.96, H74 1.19, W60 2.10", "H74": "O73 1.19, O72 1.21"}, "bader_charges_e": {"W60": 0.39, "O72": -1.18, "O73": -1.21, "H74": 0.65, "sum over the atoms from the gas": 0.03}, "work_function_eV": 4.86, "dipole_e_Å": 0.16, "other_bonds_since_the_reactants": "W60–O72 parted"}, {"state": "the path's end", "is": "a minimum", "energy_eV": -0.48, "lengths_Å": {"H74–O73": 1.68, "H74–O72": 0.99, "O73–W60": 1.97}, "stiff_vibrations_per_cm": [3242, 3813], "bonded_neighbours_Å": {"W60": "O73 1.97, 10 W at 2.56 to 3.30", "O72": "H74 0.99, W64 2.07, W61 2.10", "O73": "H75 0.96, W60 1.97", "H74": "O72 0.99"}, "bader_charges_e": {"W60": 0.49, "O72": -1.22, "O73": -1.19, "H74": 0.64, "sum over the atoms from the gas": 0.05}, "work_function_eV": 4.83, "dipole_e_Å": 0.18, "other_bonds_since_the_reactants": "W60–O72 parted"}]}, "structures": {"about": "Positions in Å of the reacting groups and the atoms that hold them, with the vacuum along +z. The slab is periodic in its plane, so two bonded atoms may be printed a cell apart. The minima and saddles are r²SCAN+rVV10's.", "the path's start": "W60 -1.04 2.63 12.77; W61 0.93 5.15 12.70; W64 1.84 2.56 12.71; O72 0.53 3.55 13.89; O73 -1.38 2.42 15.03; H74 -0.53 2.74 15.37; H75 -1.52 1.52 15.34", "the saddle": "W60 -1.10 2.61 12.70; W61 0.97 5.18 12.74; W64 1.87 2.61 12.75; O72 1.08 3.78 14.19; O73 -0.91 2.70 14.79; H74 0.12 3.29 14.73; H75 -0.87 1.89 15.30", "the path's end": "W60 -1.09 2.59 12.73; W61 0.96 5.18 12.72; W64 1.87 2.62 12.77; O72 1.29 3.86 14.33; O73 -0.97 2.72 14.70; H74 0.48 3.57 14.82; H75 -1.34 2.06 15.29"}, "run_times": ["search for the step's paths with the learned potential PET-MAD and D3(BJ) (75 atoms): 2,034 s on 16 vCPUs (AMD EPYC).", "first guesses at the step's saddles with the learned potential PET-MAD and D3(BJ) (75 atoms): 196 s on 16 vCPUs (AMD EPYC).", "searches for saddles and their ends with a learned potential, and not DFT, 3 runs (75 atoms): 21 to 89 s each on one shared H100.", "turning groups about their bonds, with no energies: 2 s on 4 vCPUs (AMD EPYC).", "relaxations with a learned potential, and not DFT, 2 runs (75 atoms): 23 to 25 s each on one shared H100.", "checks of the proposed structures with the learned potential PET-MAD and D3(BJ), 2 runs (75 atoms): 24 to 65 s each on 8 vCPUs (AMD EPYC).", "r²SCAN+rVV10 relaxation in our DFT code, with the learned potential PET-MAD choosing the steps, 9 runs (72 to 75 atoms): 97 to 659 s each on 16 vCPUs (AMD EPYC, Intel Xeon).", "r²SCAN+rVV10 single point in our DFT code, with a search for lower electronic states, 12 runs (72 to 75 atoms): 465 to 2,003 s each on 16 vCPUs (AMD EPYC, Intel Xeon).", "r²SCAN+rVV10 relaxation of a molecule in our DFT code, with the learned potential PET-MAD choosing the steps (3 atoms): 12 s on 8 vCPUs (AMD EPYC).", "r²SCAN+rVV10 single point of a molecule in our DFT code, with a search for lower electronic states (3 atoms): 15 s on 8 vCPUs (AMD EPYC).", "r²SCAN+rVV10 search for saddles and their ends in our DFT code, with the learned potential PET-MAD choosing the steps (75 atoms): 3,200 s on 16 vCPUs (AMD EPYC).", "search for the lowest product with the learned potential PET-MAD and D3(BJ) (75 atoms): 450 s on 16 vCPUs (AMD EPYC).", "rev-vdW-DF2 single point in our DFT code, with a search for lower electronic states, 2 runs (72 to 75 atoms): 397 to 530 s each on 16 vCPUs (AMD EPYC, AMD EPYC 9755).", "RPBE single point in our DFT code, with a search for lower electronic states, 2 runs (72 to 75 atoms): 301 to 333 s each on 16 vCPUs (AMD EPYC, Intel Xeon).", "rev-vdW-DF2 single point of a molecule in our DFT code, with a search for lower electronic states (3 atoms): 11 s on 8 vCPUs (AMD EPYC).", "RPBE single point of a molecule in our DFT code, with a search for lower electronic states (3 atoms): 6 s on 8 vCPUs (AMD EPYC).", "rev-vdW-DF2 single points on 3 structures in our DFT code, with a search for lower electronic states (75 atoms): 892 s on 16 vCPUs (AMD EPYC).", "RPBE single points on 3 structures in our DFT code, with a search for lower electronic states (75 atoms): 1,765 s on 16 vCPUs (AMD EPYC).", "r²SCAN+rVV10 force constants by finite differences in our DFT code, 4 runs (72 to 75 atoms): 883 to 3,590 s each on 16 vCPUs (AMD EPYC 9755, Intel Xeon).", "r²SCAN+rVV10 force constants by finite differences in our DFT code (3 atoms): 35 s on 8 vCPUs (AMD EPYC)."]}